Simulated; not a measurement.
{"series": "The inversion domain boundary of the type IDB* on (1 0 -1 0) in wurtzite ZnO, by biaxial strain", "what_changes": "the biaxial strain", "about": "These values are gathered from the members' own records, and the series may have further members that aren't given here. A pair of members is compared in the methods that have both. The methods disagree on it if two put it in opposite orders, each by more than any stated margin, and it's otherwise too close to tell if one is within that margin. Signs are counted likewise. A percentage is null where the mean size is within the margin. Agreement between methods doesn't show that they're right.", "quantities": [{"quantity": "the fault's energy, in mJ/m²", "methods_and_checks": [{"for": ["−2% of biaxial strain", "+2% of biaxial strain"], "about": "r²SCAN relaxed a member in the DFT code, with plane waves and PAW, and any other functional is a single point on that structure, scaled to its own volume but for HSE06 and TASK. The strain lies in the fault's plane, and the crystal is free along the normal. Boundaries of this sort haven't been checked against measurements. The effect of strain or of carriers hasn't been checked against measurements."}, {"for": ["none"], "about": "r²SCAN relaxed a member in the DFT code, with plane waves and PAW, and any other functional is a single point on that structure, scaled to its own volume but for HSE06 and TASK. Boundaries of this sort haven't been checked against measurements."}], "members": [{"member": "−2% of biaxial strain", "r2SCAN": 199.0, "HSE06": 185.0, "PBEsol": 194.0, "LDA": 222.0}, {"member": "none", "r2SCAN": 167.0, "HSE06": 151.0, "PBEsol": 163.0, "LDA": 189.0}, {"member": "+2% of biaxial strain", "r2SCAN": 125.0, "HSE06": 106.0, "PBEsol": 121.0, "LDA": 145.0}], "agreement": {"margin": 2.0, "all methods": {"on_each_member's_sign": {"agree": 3, "disagree": 0}, "on_each_pair's_order": {"agree": 3, "disagree": 0}}, "HSE06 against r2SCAN": {"on_each_member's_sign": {"agree": 3, "disagree": 0}, "on_each_pair's_order": {"agree": 3, "disagree": 0}, "mean_difference": -16.3, "mean_absolute_difference_as_percent_of_the_mean_size": 10.0, "mean_absolute_difference_in_changes_between_members_as_percent_of_their_mean_size": 6.8}, "PBEsol against r2SCAN": {"on_each_member's_sign": {"agree": 3, "disagree": 0}, "on_each_pair's_order": {"agree": 3, "disagree": 0}, "mean_difference": -4.33, "mean_absolute_difference_as_percent_of_the_mean_size": 2.6, "mean_absolute_difference_in_changes_between_members_as_percent_of_their_mean_size": 1.4}, "LDA against r2SCAN": {"on_each_member's_sign": {"agree": 3, "disagree": 0}, "on_each_pair's_order": {"agree": 3, "disagree": 0}, "mean_difference": 21.7, "mean_absolute_difference_as_percent_of_the_mean_size": 13.2, "mean_absolute_difference_in_changes_between_members_as_percent_of_their_mean_size": 4.1}}}, {"quantity": "the narrowing of the gap in the repeated cell, in eV", "methods_and_checks": [{"for": ["−2% of biaxial strain", "+2% of biaxial strain"], "about": "Repeating the fault confines an edge that it doesn't bind, which lessens a narrowing or makes it negative. A lone fault has no such part. r²SCAN relaxed a member in the DFT code, with plane waves and PAW, and any other functional is a single point on that structure, scaled to its own volume but for HSE06 and TASK. Against 12 measured falls of an exciton's energy at stacking faults, HSE06's narrowing had a median error of 23% (0.03 eV). It was within 15% for six of seven faults in 4H-SiC and 78% too large for the (4,1) fault, and 31 to 52% too small in GaN, ZnO and GaAs. Other boundaries' levels weren't checked. Cells half as long again moved five narrowings by 0.02 eV (14%) on average, and more than doubled 3C-SiC's, which is polar. The effect of strain or of carriers hasn't been checked against measurements."}, {"for": ["none"], "about": "Repeating the fault confines an edge that it doesn't bind, which lessens a narrowing or makes it negative. A lone fault has no such part. r²SCAN relaxed a member in the DFT code, with plane waves and PAW, and any other functional is a single point on that structure, scaled to its own volume but for HSE06 and TASK. Against 12 measured falls of an exciton's energy at stacking faults, HSE06's narrowing had a median error of 23% (0.03 eV). It was within 15% for six of seven faults in 4H-SiC and 78% too large for the (4,1) fault, and 31 to 52% too small in GaN, ZnO and GaAs. Other boundaries' levels weren't checked. Cells half as long again moved five narrowings by 0.02 eV (14%) on average, and more than doubled 3C-SiC's, which is polar."}], "members": [{"member": "−2% of biaxial strain", "HSE06": 0.01, "r2SCAN": 0.014, "TASK": 0.014}, {"member": "none", "HSE06": 0.006, "r2SCAN": 0.011, "TASK": 0.011}, {"member": "+2% of biaxial strain", "HSE06": -0.009, "r2SCAN": -0.01, "TASK": -0.011}], "agreement": {"margin": 0.01, "all methods": {"on_each_member's_sign": {"agree": 0, "disagree": 0, "too_close_to_tell": 3}, "on_each_pair's_order": {"agree": 2, "disagree": 0, "too_close_to_tell": 1}}, "r2SCAN against HSE06": {"on_each_member's_sign": {"agree": 0, "disagree": 0, "too_close_to_tell": 3}, "on_each_pair's_order": {"agree": 2, "disagree": 0, "too_close_to_tell": 1}, "mean_difference": 0.00267, "mean_absolute_difference_as_percent_of_the_mean_size": null, "mean_absolute_difference_in_changes_between_members_as_percent_of_their_mean_size": 31.6}, "TASK against HSE06": {"on_each_member's_sign": {"agree": 0, "disagree": 0, "too_close_to_tell": 3}, "on_each_pair's_order": {"agree": 2, "disagree": 0, "too_close_to_tell": 1}, "mean_difference": 0.00233, "mean_absolute_difference_as_percent_of_the_mean_size": null, "mean_absolute_difference_in_changes_between_members_as_percent_of_their_mean_size": 36.8}}}]}